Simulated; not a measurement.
{"formula": "NH4BeF3", "space_group": "P2_1/c", "property": "relaxed structure and formation energy", "method": {"name": "r²SCAN+rVV10", "program": "dft", "known_error": "On molecular and organic crystals with hydrogen in our tests, none with a Hubbard U, it put 14 formation energies 0.1 eV per atom below their measured enthalpies, and made volumes 5% too small, on average. Its competing phases and elements may have used one too. Put on one zero, their energies agreed within 0.13 meV per atom in nine of ten, but about one magnetic run in fifty ended in another state."}, "notes": ["DFT took every step of the relaxation. No distortion of lower symmetry was looked for, except any that an order of spins or orbitals brings, so the crystal may be unstable against one.", "The hull is built from a list of measured and predicted phases of these elements, in the same method. Most of those were relaxed by a learned potential and then loosely by DFT, which in a few left the potential's cell as it was.", "The formation energy leaves out zero-point energy, which matters with so much hydrogen, and in our tests those of compounds rich in N–H bonds lay 0.06 to 0.19 eV per atom below their measured enthalpies.", "A label such as H1 counts that element's sites, in the structure's order.", "The gap in r²SCAN+rVV10 is typically 20 to 30% too narrow, by our tests."], "values": {"formation_energy_eV_per_atom": -1.843, "energy_above_hull_meV_per_atom": 0, "cohesive_energy_eV_per_atom": 4.14, "band_gap_eV": 7.61, "gap_is_direct": false, "least_direct_gap_eV": 7.65, "density_g_per_cm3": 1.76, "volume_Å3_per_atom": 8.79, "magnetic_order": "none", "dimensions_of_bonding": 1, "is_polar": false, "nearest_neighbours_Å": {"N–H": 1.02, "Be–F": 1.5}, "neighbours": {"N": "4 H (1 at 1.02, 2 at 1.03 and 1 at 1.04 Å)", "H1": "1 N at 1.03 Å, facing 1 F at 1.75 Å (N–H···F 179°)", "H2 and H4": "1 N at 1.03 to 1.04 Å, facing 1 F at 1.69 to 1.73 Å (N–H···F 176 to 177°)", "H3": "1 N at 1.02 Å, facing 1 F at 2.09 Å (N–H···F 155°)", "Be": "4 F (1 at 1.50, 1 at 1.52 and 2 at 1.59 Å) [BeF₄ tetrahedron, angles 105 to 115°]", "F1 and F2": "1 Be at 1.50 to 1.52 Å", "F3": "2 Be at 1.59 Å (129° apart)"}, "shortest_distances_of_other_pairs_Å": {"Be–Be": 2.87}, "lowest_mixture_of_other_formulas": [{"formula": "(NH4)2BeF4", "space_group": "Pna2_1", "share_of_atoms": 0.833, "formation_energy_eV_per_atom": -1.504}, {"formula": "BeF2", "space_group": "P3_121", "share_of_atoms": 0.167, "formation_energy_eV_per_atom": -3.525, "structure_is_from": "the Materials Project"}], "energy_above_that_mixture_meV_per_atom": -2}, "measured": ["The calculation began from the structure of COD 2020157 (Acta Crystallographica C 39, 1167, 1983).", "Measured on BeH4NF3 (Pc): volume 9.49 Å³/atom (diffraction)."], "structure": {"cell": {"a": 5.699, "b": 4.561, "c": 13.392, "beta": 114.58}, "sites": [["N", "4e", 0.1692, 0.2243, 0.3993], ["H", "4e", 0.0571, 0.0397, 0.3885], ["H", "4e", 0.0606, 0.0874, 0.8867], ["H", "4e", 0.2574, 0.2183, 0.347], ["H", "4e", 0.3141, 0.2279, 0.4782], ["Be", "4e", 0.4162, 0.1569, 0.1787], ["F", "4e", 0.1277, 0.2213, 0.1298], ["F", "4e", 0.4507, 0.738, 0.3934], ["F", "4e", 0.4539, 0.6848, 0.7056]], "relaxed_in": "r²SCAN+rVV10", "before_relaxation": {"source": "a measured one from the Crystallography Open Database", "space_group": "Pc", "cell": {"a": 5.77, "b": 4.619, "c": 14.047, "beta": 114.13}, "sites": [["N", "2a", 0, 0.2227, 0], ["N", "2a", 0.2483, 0.2683, 0.7987], ["H", "2a", 0.0585, 0.259, 0.757], ["H", "2a", 0.2015, 0.234, 0.038], ["H", "2a", 0.2895, 0.265, 0.876], ["H", "2a", 0.3215, 0.087, 0.782], ["H", "2a", 0.3215, 0.444, 0.78], ["H", "2a", 0.9265, 0.396, 0.019], ["H", "2a", 0.9385, 0.041, 0.018], ["H", "2a", 0.9545, 0.231, 0.922], ["Be", "2a", 0.5743, 0.3226, 0.5787], ["Be", "2a", 0.6554, 0.1774, 0.2143], ["F", "2a", 0.3084, 0.2543, 0.5034], ["F", "2a", 0.4506, 0.224, 0.251], ["F", "2a", 0.5894, 0.3498, 0.1112], ["F", "2a", 0.6471, 0.1544, 0.6854], ["F", "2a", 0.7683, 0.2626, 0.5349], ["F", "2a", 0.9142, 0.2521, 0.2912]]}}, "notes_on_the_results": {"notes": ["Its volume ends 7% smaller than in the measured structure from which it began. The calculation leaves out thermal and zero-point expansion.", "The crystal's relaxation began in space group Pc with 36 atoms in the primitive cell, and ended within 0.03 Å of the higher symmetry of space group P2_1/c.", "Through its 4 F, Be shares corners with 2 Be (Be–F–Be 129°). That count leaves out N.", "The strongest bonds, judged by their lengths, form chains and separate NH₄ groups, and the shortest contact between those is H–F at 1.69 Å. Between atoms other than H it is N–F at 2.73 Å.", "Started from a learned potential's guess instead, DFT ends with 36 of the 36 atoms over 0.15 Å from the places that are given, by up to 1.51 Å for F, in a cell that is strained by up to 9%. That is 196 meV higher for all 36 atoms together.", "The formation energy is relative to N₂ molecules, H₂ molecules, hcp Be and F₂ molecules.", "Another structure of this formula, one from the Materials Project in space group P2_1/c too, lies 2 meV per atom above the crystal, which counts as a tie, and its volume is about 9% smaller.", "No moments survive from a start with parallel spins.", "The band gap is indirect, from a point near k = (0, 0.43, 0) to Γ. The least direct gap lies at Γ. Here k is in the reciprocal axes of the conventional cell."]}, "run_times": {"relaxation_and_ground_state": ["The learned potential PET-MAD, first guess at the structure, which DFT may not use (36 atoms): 45 s on 4 vCPUs (Intel Xeon).", "r²SCAN+rVV10 single point, 2 runs (36 atoms, 24 k-points, spin-polarised): 12 to 13 s each on 16 vCPUs (AMD EPYC).", "r²SCAN+rVV10 relaxation, 5 runs (36 atoms): from 12 s (120 k-points, 2 steps) to 24 s (32 k-points, 9 steps) on 16 vCPUs (AMD EPYC), summing to 94 s.", "r²SCAN+rVV10 single point with band energies, 2 runs (36 atoms, 32 k-points): 13 s (bands at 19 k-points) and 16 s (bands at 88 k-points) on 16 vCPUs (AMD EPYC).", "Together these used 42 vCPU-minutes."]}}